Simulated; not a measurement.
{"formula": "TiSi2", "space_group": "Fddd", "property": "relaxed structure and ground state", "method": {"name": "BEEF-vdW", "program": "VASP 6.6.1", "in_general": "The crystal is relaxed with density functional theory in VASP, a plane-wave PAW code, using BEEF-vdW, a nonlocal van der Waals functional that was trained on molecules, solids and surfaces, with spin. DFT starts from a learned potential's guess (PET-MAD or PET-OMat) where that lies near the starting structure, and from the starting structure too where the guess goes far. A few collinear magnetic orders are tried wherever a moment survives, and the relaxation keeps the starting symmetry unless such an order lowers it. All this is at 0 K, for perfectly ordered crystals, without zero-point energy, spin–orbit coupling or a Hubbard U. VASP gives the energies, forces and stresses, and our own optimiser moves the atoms and the cell, with the stress corrected for the finite cutoff."}, "structure": {"origin_choice": 2, "cell": {"a": 4.791, "b": 8.223, "c": 8.551}, "sites": [["Ti", "8a", 0.125, 0.125, 0.125], ["Si", "16f", 0.125, 0.4621, 0.125]], "relaxed_in": "BEEF-vdW", "starting_structure": "a measured one from the Crystallography Open Database", "before_relaxation": {"space_group": "Fddd", "origin_choice": 2, "cell": {"a": 4.8, "b": 8.268, "c": 8.552}, "sites": [["Ti", "8a", 0.125, 0.125, 0.125], ["Si", "16f", 0.125, 0.4617, 0.125]]}}, "values": {"volume_Å3_per_atom": 14.04, "density_g_per_cm3": 4.1, "formation_energy_eV_per_atom": -0.531, "band_gap_eV": 0.0, "magnetic_order": "none"}, "measured": ["Measured at an unlisted temperature: a = 4.800 Å, b = 8.268 Å and c = 8.552 Å (Materials Research Society Symposia Proceedings 646 N4.3.1, 2001; COD 1532210). The relaxed volume is 0.7% smaller. In the measured cell, the relaxed fractional coordinates put every atom within 0.01 Å of its measured place."], "notes_on_the_results": {"notes": ["Relaxed TiSi₂: space group Fddd, 6 atoms in the primitive cell, 14.04 Å³ per atom, 4.10 g/cm³", "Neighbours: Ti has 10 Si (4 at 2.55, 4 at 2.74 and 2 at 2.77 Å) and 4 Ti at 3.20 Å. Si has 5 Si (2 at 2.53, 1 at 2.68 and 2 at 2.79 Å) and 5 Ti (2 at 2.55, 2 at 2.74 and 1 at 2.77 Å).", "Formation energy: −0.531 eV per atom, from hcp Ti (space group P6_3/mmc) and Si (space group Fd-3m).", "Magnetism: no moments. No lower state came from starting with parallel spins.", "Band gap (BEEF-vdW): none, so it is a metal. The density of states at the Fermi level, averaged over about 0.1 eV, is 0.39 per eV per atom."]}, "run_times": {"this_calculation": ["VASP, BEEF-vdW single point, 4 runs (6 atoms): from 31 s (288 k-points, light settings) to 59 s (576 k-points) on 16 vCPUs (AMD EPYC), summing to 3.0 min.", "The learned potential PET-OMat, finite-difference Hessian to precondition DFT's relaxation, 2 runs (6 atoms): 10 s each on 4 vCPUs (AMD EPYC).", "VASP, BEEF-vdW relaxation, 2 runs (6 atoms): 2.5 min (6×6×6 k-mesh, 4 steps) and 2.8 min (576 k-points, 3 steps) on 16 vCPUs.", "VASP, BEEF-vdW single point with band energies (6 atoms, 8×8×8 k-mesh, bands at 223 k-points): 2.0 min on 16 vCPUs (AMD EPYC).", "Together these used 2.8 vCPU-hours."]}}